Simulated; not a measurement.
{"material": "amorphous SiO₂/largely crystalline HfO₂ with an oxide layer of 75% W and 25% Rb", "family": "dipole layers between amorphous silica and largely crystalline hafnia", "design": {"dopant": "W", "codopant": "Rb", "share": 25}, "added_cations_1e14_per_cm2": {"Rb": 1.81, "W": 5.44}, "method": "Learned potentials made this structure. NEP89 quenched the two films, and PET-MAD relaxed them, and then, with every mass set to 25 u, melted the middle of the stack at 5000 K, held it at 3200 K for 4.5 ps, cooled it to 1400 K in 9 ps and then to 100 K, and relaxed it. r²SCAN at 500 eV (PAW, Γ point, dipole correction) then relaxed it for up to 12 steps, towards 0.12 eV/Å. Atoms tagged 0 stayed where the potentials put them, and those tagged 2 moved as one body. The undoped stacks' and crystalline oxides' values were calculated beforehand in the DFT code, with the same PAW files. A threshold shift is the vacuum step of a blank, which is the same stack with a layer of HfO₂, less this stack's.", "check_against_measurements": "This method missed its check: for six elements, differences between mean shifts were 0.32 V off, where 0.25 was allowed and predicting no change gives 0.44. That supports a large change's direction, and not its size. The other quantities are unchecked. No measured shift was compared for Rb. No measured shift was compared for W.", "limits": "There is no silicon channel, gate metal or fixed charge, and the layer was put at the interface by hand. The potentials have no explicit long-range electrostatics. PET-MAD's energies favour large dipoles more than r²SCAN's do, so it probably exaggerates differences between layers. The slab's free faces can set its gap. The melt's height is fixed by an assumed volume for each oxide, which the added thickness mostly repeats.", "note": "This is one small glass. Its step scatters from glass to glass by 0.6 to 1.2 V, depending on the layer, so only the mean of many is a prediction. A state's shares are as the DFT code divides it among the atoms, and another division would give other shares.", "zero_of_the_shifts": "The blank only adds HfO₂ to HfO₂, which should shift nothing, yet its vacuum step lies 0.26 ± 0.05 V from that of the stack with no layer, for an unknown cause. So the zero of these shifts is unsure by about that much, and those from the blank were mostly more negative than the measured ones.", "threshold_shift_of_all_cells_V": {"mean": -0.943, "standard_error": 0.091, "cells": 125, "mean_from_the_stack_with_no_layer": -0.665}, "r2SCAN": {"vacuum_step_hafnia_less_silica_eV": -0.224, "slab_gap_eV": 3.014, "highest_filled_state_shares": {"O": 0.95, "Si": 0.0, "Hf": 0.03, "W": 0.01, "Rb": 0.0}, "lowest_empty_state_shares": {"O": 0.39, "Si": 0.0, "Hf": 0.03, "W": 0.57, "Rb": 0.0}, "threshold_shift_V": -1.066, "largest_force_left_eV_per_angstrom": 0.368, "dopants": {"Rb": {"effective_coordination_number": 5.52, "oxygen_bond_angstrom": 2.961, "share_of_its_oxygens_on_Si": 0.18, "share_of_its_oxygens_on_Hf": 0.27}, "W": {"effective_coordination_number": 4.39, "oxygen_bond_angstrom": 1.838, "share_of_its_oxygens_on_Si": 0.08, "share_of_its_oxygens_on_Hf": 0.62}}, "Si_O_Si_bridges": 47, "oxygens_on_one_Si": 2, "O_O_bonds": 0}, "structure_from_the_learned_potentials": {"cell_angstrom": [10.5, 10.5, 31.0], "elements": "O Si O Si O O O Si Si Si Si O O O O O O O Si O O O O O O O O Si Si O O O Si Si Si Si O O O O O Si O Si Si O O Si O O O Si Si Si O O Si O O O O O O O O O O Si Si O O Si O O O Hf Hf O O O O Hf Hf O O Hf O O O Hf Hf O Hf O O O O O O Hf Hf Hf O Hf Hf O O O O O O O O O Hf Hf Hf O O O O Hf Hf O O O Hf O O Hf O Hf Hf O Hf O O O O Hf O O O O W O W O O W O O Rb Rb W O O O O W O O O O O O O W O O O", "tags": "000111001000100001110011001000101100001100001110000111111100111110111110122111221122221221111121112222111211111111122221222222111121212122122222111111111111111111111111111", "positions_angstrom": [[5.39, 8.342, 6.073], [2.246, 3.444, 6.157], [2.34, 6.485, 8.141], [3.53, 9.022, 11.085], [9.037, 5.328, 10.893], [6.315, 9.312, 12.861], [1.194, 2.421, 5.439], [0.856, 8.887, 6.656], [7.634, 4.722, 10.323], [4.861, 2.137, 6.772], [2.404, 6.354, 6.512], [0.125, 1.775, 7.764], [9.722, 9.46, 10.637], [1.341, 10.381, 6.218], [5.27, 7.155, 8.389], [6.27, 3.005, 6.784], [5.158, 4.375, 8.632], [3.053, 3.917, 9.978], [2.005, 1.256, 11.34], [5.465, 6.838, 13.264], [3.773, 2.955, 5.864], [7.704, 4.504, 8.667], [8.721, 10.474, 12.867], [3.78, 5.144, 12.147], [3.962, 6.274, 6.143], [1.108, 8.76, 8.253], [2.444, 8.104, 10.34], [6.443, 4.4, 7.636], [5.823, 9.786, 6.687], [7.312, 9.922, 6.098], [7.369, 0.036, 10.663], [1.628, 7.661, 5.917], [5.389, 5.491, 12.328], [6.262, 2.824, 11.908], [0.986, 2.712, 8.744], [5.941, 8.342, 9.244], [6.418, 5.698, 6.644], [5.719, 9.681, 8.316], [3.132, 0.102, 11.111], [8.22, 3.233, 15.746], [4.353, 1.982, 8.323], [0.433, 1.247, 6.261], [5.031, 0.62, 6.213], [8.786, 10.09, 6.651], [10.096, 9.981, 12.149], [5.004, 8.659, 10.511], [3.647, 8.544, 12.61], [1.553, 7.498, 9.155], [9.752, 8.802, 6.388], [9.444, 0.815, 5.799], [1.853, 4.984, 5.822], [2.652, 4.13, 11.534], [0.079, 5.166, 10.398], [5.045, 8.466, 13.44], [0.709, 0.656, 12.1], [2.518, 2.605, 12.14], [7.196, 0.042, 12.294], [5.101, 2.663, 10.778], [0.121, 3.906, 9.392], [8.699, 10.322, 8.266], [7.543, 8.237, 9.524], [6.365, 5.622, 10.965], [5.955, 4.069, 12.94], [0.364, 6.621, 9.774], [1.545, 1.712, 9.869], [2.088, 3.343, 7.756], [1.176, 4.851, 11.583], [8.377, 9.657, 9.718], [4.396, 3.192, 9.413], [7.568, 3.263, 11.044], [6.498, 1.448, 12.695], [5.295, 6.881, 6.787], [5.993, 9.308, 19.936], [7.763, 0.431, 25.556], [7.434, 9.181, 23.743], [4.65, 5.644, 21.406], [7.472, 0.246, 20.442], [8.085, 4.562, 18.182], [10.203, 0.436, 25.506], [4.906, 9.187, 23.547], [3.894, 8.336, 19.486], [2.498, 3.911, 19.557], [1.072, 3.931, 24.032], [2.512, 3.93, 25.558], [4.953, 7.436, 25.505], [8.908, 5.681, 25.132], [6.652, 2.067, 20.193], [7.762, 3.931, 25.561], [2.185, 2.181, 23.744], [10.346, 2.223, 21.437], [7.259, 4.092, 19.919], [3.677, 0.383, 21.291], [4.46, 2.326, 17.418], [6.098, 0.355, 21.967], [2.512, 0.43, 25.558], [8.568, 7.63, 18.34], [8.506, 8.854, 20.71], [1.04, 0.493, 21.872], [7.435, 2.182, 23.745], [3.657, 5.68, 25.133], [3.658, 9.18, 25.132], [6.322, 3.932, 24.033], [0.107, 7.895, 19.641], [10.167, 5.533, 21.396], [10.45, 9.25, 21.351], [2.184, 9.181, 23.744], [3.64, 3.812, 21.26], [6.023, 7.488, 21.816], [1.183, 2.316, 19.862], [0.841, 3.947, 21.996], [1.025, 5.507, 19.888], [6.088, 3.964, 21.869], [3.876, 8.365, 16.91], [2.978, 3.642, 17.659], [4.924, 2.127, 21.338], [1.071, 0.431, 24.033], [8.908, 2.182, 25.134], [10.203, 3.936, 25.502], [10.157, 2.188, 23.548], [0.586, 7.342, 21.948], [7.763, 7.431, 25.558], [1.072, 7.431, 24.03], [8.908, 9.181, 25.132], [2.512, 7.43, 25.556], [10.156, 9.19, 23.546], [10.156, 5.69, 23.547], [4.462, 8.991, 21.5], [3.376, 5.806, 19.674], [8.362, 5.994, 20.742], [7.198, 7.38, 19.959], [2.185, 5.68, 23.744], [2.206, 0.524, 19.824], [6.322, 7.431, 24.032], [2.011, 9.052, 20.586], [6.321, 0.43, 24.032], [5.977, 5.727, 19.887], [7.435, 5.68, 23.746], [10.203, 7.436, 25.503], [0.175, 10.325, 19.418], [3.657, 2.18, 25.134], [4.907, 2.187, 23.55], [4.952, 3.935, 25.505], [4.953, 0.433, 25.504], [4.906, 5.69, 23.548], [9.583, 9.086, 18.393], [8.907, 7.867, 14.822], [7.013, 4.076, 16.676], [1.964, 7.389, 18.061], [5.896, 3.449, 18.321], [3.238, 10.042, 16.036], [2.618, 10.486, 17.77], [1.754, 9.645, 15.172], [9.024, 5.123, 14.026], [3.714, 5.69, 15.838], [5.058, 8.921, 18.174], [4.57, 9.196, 14.806], [3.786, 1.996, 19.469], [3.406, 7.268, 21.699], [3.626, 1.22, 15.66], [2.051, 7.259, 19.754], [9.06, 3.604, 20.821], [8.25, 10.32, 18.477], [5.439, 3.211, 15.958], [0.243, 8.83, 13.1], [9.037, 0.686, 21.501], [6.254, 7.676, 17.943], [6.772, 5.606, 15.884], [0.057, 8.331, 14.928], [5.276, 0.12, 17.525], [0.884, 6.831, 15.063], [10.313, 9.11, 16.729]]}, "structure_after_r2SCAN": {"cell_angstrom": [10.5, 10.5, 31.0], "elements": "O Si O Si O O O Si Si Si Si O O O O O O O Si O O O O O O O O Si Si O O O Si Si Si Si O O O O O Si O Si Si O O Si O O O Si Si Si O O Si O O O O O O O O O O Si Si O O Si O O O Hf Hf O O O O Hf Hf O O Hf O O O Hf Hf O Hf O O O O O O Hf Hf Hf O Hf Hf O O O O O O O O O Hf Hf Hf O O O O Hf Hf O O O Hf O O Hf O Hf Hf O Hf O O O O Hf O O O O W O W O O W O O Rb Rb W O O O O W O O O O O O O W O O O", "tags": "000111001000100001110011001000101100001100001110000111111100111110111110122111221122221221111121112222111211111111122221222222111121212122122222111111111111111111111111111", "positions_angstrom": [[5.39, 8.342, 6.073], [2.246, 3.444, 6.157], [2.34, 6.485, 8.141], [3.551, 8.967, 11.13], [9.052, 5.262, 10.912], [6.406, 9.156, 12.818], [1.194, 2.421, 5.439], [0.856, 8.887, 6.656], [7.682, 4.619, 10.317], [4.861, 2.137, 6.772], [2.404, 6.354, 6.512], [0.125, 1.775, 7.764], [9.753, 9.348, 10.62], [1.341, 10.381, 6.218], [5.27, 7.155, 8.389], [6.27, 3.005, 6.784], [5.158, 4.375, 8.632], [3.063, 3.855, 9.982], [1.98, 1.18, 11.332], [5.617, 6.627, 13.143], [3.773, 2.955, 5.864], [7.704, 4.504, 8.667], [8.777, 10.318, 12.869], [3.824, 4.998, 12.149], [3.962, 6.274, 6.143], [1.108, 8.76, 8.253], [2.452, 8.065, 10.362], [6.443, 4.4, 7.636], [5.823, 9.786, 6.687], [7.312, 9.922, 6.098], [7.421, -0.024, 10.661], [1.628, 7.661, 5.917], [5.439, 5.292, 12.271], [6.325, 2.675, 11.856], [0.986, 2.712, 8.744], [5.941, 8.342, 9.244], [6.418, 5.698, 6.644], [5.719, 9.681, 8.316], [3.129, 0.04, 11.136], [8.874, 1.789, 15.57], [4.353, 1.982, 8.323], [0.433, 1.247, 6.261], [5.031, 0.62, 6.213], [8.786, 10.09, 6.651], [10.146, 9.806, 12.163], [5.013, 8.641, 10.506], [3.784, 8.47, 12.64], [1.553, 7.498, 9.155], [9.752, 8.802, 6.388], [9.444, 0.815, 5.799], [1.853, 4.984, 5.822], [2.649, 4.055, 11.536], [0.093, 5.158, 10.411], [5.215, 8.205, 13.38], [0.709, 0.533, 12.087], [2.478, 2.535, 12.142], [7.265, -0.091, 12.296], [5.142, 2.587, 10.745], [0.121, 3.906, 9.392], [8.699, 10.322, 8.266], [7.546, 8.209, 9.485], [6.369, 5.44, 10.904], [6.003, 3.892, 12.916], [0.364, 6.605, 9.764], [1.529, 1.687, 9.867], [2.088, 3.343, 7.756], [1.201, 4.818, 11.567], [8.416, 9.605, 9.711], [4.418, 3.174, 9.416], [7.636, 3.136, 11.001], [6.548, 1.315, 12.66], [5.295, 6.881, 6.787], [6.534, 7.696, 19.807], [8.356, -1.219, 25.504], [8.028, 7.531, 23.691], [5.215, 4.092, 21.387], [7.984, -1.365, 20.37], [8.768, 2.781, 18.148], [10.797, -1.214, 25.453], [5.5, 7.537, 23.494], [4.369, 6.79, 19.394], [2.953, 2.327, 19.698], [1.666, 2.281, 23.98], [3.105, 2.28, 25.506], [5.547, 5.786, 25.453], [9.502, 4.031, 25.08], [7.164, 0.454, 20.147], [8.356, 2.281, 25.508], [2.779, 0.531, 23.692], [10.837, 0.581, 21.411], [7.806, 2.518, 19.904], [4.221, -1.262, 21.296], [5.021, 0.902, 17.565], [6.648, -1.31, 21.909], [3.106, -1.22, 25.506], [8.991, 6.109, 18.172], [9.022, 7.243, 20.575], [1.567, -1.144, 21.816], [8.028, 0.532, 23.692], [4.251, 4.03, 25.081], [4.252, 7.529, 25.079], [6.916, 2.282, 23.981], [0.572, 6.285, 19.501], [10.666, 3.878, 21.353], [10.934, 7.603, 21.282], [2.778, 7.531, 23.691], [4.221, 2.229, 21.3], [6.643, 5.865, 21.75], [1.659, 0.692, 19.843], [1.429, 2.308, 21.91], [1.468, 3.904, 19.807], [6.673, 2.36, 21.813], [4.248, 7.075, 16.695], [3.584, 2.248, 17.838], [5.465, 0.516, 21.317], [1.665, -1.219, 23.98], [9.502, 0.532, 25.081], [10.797, 2.286, 25.45], [10.751, 0.538, 23.496], [1.126, 5.685, 21.847], [8.357, 5.781, 25.505], [1.666, 5.781, 23.978], [9.502, 7.531, 25.08], [3.106, 5.78, 25.504], [10.75, 7.54, 23.494], [10.75, 4.04, 23.494], [5.122, 7.399, 21.455], [3.828, 4.242, 19.788], [8.9, 4.391, 20.584], [7.704, 5.786, 19.801], [2.778, 4.03, 23.691], [2.693, -1.073, 19.907], [6.916, 5.781, 23.98], [2.445, 7.416, 20.506], [6.915, -1.22, 23.979], [6.488, 4.156, 19.796], [8.029, 4.03, 23.694], [10.797, 5.786, 25.45], [0.621, 8.736, 19.402], [4.251, 0.53, 25.082], [5.501, 0.537, 23.497], [5.546, 2.285, 25.452], [5.547, -1.217, 25.452], [5.5, 4.04, 23.496], [10.058, 7.543, 18.325], [9.101, 7.156, 14.576], [7.667, 2.455, 16.636], [2.511, 5.727, 17.992], [6.475, 1.987, 18.341], [3.495, 8.911, 16.127], [2.919, 8.936, 17.875], [2.059, 8.626, 15.144], [9.348, 4.186, 14.109], [4.499, 4.288, 16.106], [5.421, 7.424, 18.038], [4.943, 8.542, 14.9], [4.264, 0.416, 19.529], [4.036, 5.745, 21.73], [3.721, 0.154, 15.992], [2.509, 5.663, 19.691], [9.566, 2.001, 20.879], [8.735, 8.787, 18.404], [6.126, 1.53, 15.986], [0.307, 8.625, 13.05], [9.545, -0.963, 21.466], [6.592, 6.169, 17.742], [7.35, 4.046, 15.997], [0.267, 7.569, 14.663], [5.596, -1.282, 17.597], [1.04, 6.078, 14.298], [10.735, 7.684, 16.629]]}, "run_times": ["melt and quench of 2 cells with the learned potential PET-MAD, 64 runs (171 atoms): 2,789 to 5,677 s each on 4 vCPUs (AMD EPYC, Intel Xeon).", "r²SCAN relaxation, 128 runs (171 atoms): 146 to 1,477 s each on 16 vCPUs (AMD EPYC, Intel Xeon).", "HSE06 single point, 4 runs (171 atoms): 483 to 1,180 s each on 16 vCPUs (AMD EPYC, Intel Xeon)."]}